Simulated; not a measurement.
{"formula": "Zr6FeCo", "space_group": "Amm2", "property": "plasma frequency and Fermi velocity", "method": {"name": "r²SCAN", "program": "The DFT code and BoltzTraP2 26.3.1", "known_error": "In our tests on 28 metals, its plasma frequencies missed the measured ones by 13% in the median and were mostly too high, most of all in the magnets Fe and FeSn, at 1.7 and 2.6 times the measured."}, "notes": ["BoltzTraP2 interpolated the bands from 792 irreducible k-points. The sums over the Fermi surface are at 300 K, without spin–orbit coupling. The plasma frequency is Drude's, unscreened. All electrons are taken to have one mean free path λ, which isn't calculated. Correlations that make electrons heavier are left out.", "These are the figures of the magnetic order that is given, and can change much with that order.", "The remaining notes are on the crystal's structure and ground state.", "r²SCAN puts the magnetic metals Cr, Fe and Co too low in energy beside many of their compounds, so one that has been made can seem unstable, most of all where that element is among its competing phases.", "r²SCAN can give a metal moments that are too large, or that the real one lacks, and can choose the wrong order."], "structure": {"cell": {"a": 9.039, "b": 3.253, "c": 10.896}, "sites": [["Zr", "2a", 0, 0, 0], ["Zr", "2b", 0.5, 0, 0.156], ["Zr", "4c", 0.1939, 0, 0.7118], ["Zr", "4c", 0.3065, 0, 0.4412], ["Fe", "2a", 0, 0, 0.3081], ["Co", "2b", 0.5, 0, 0.8473]], "relaxed_in": "r²SCAN", "starting_structure": "a calculated one from the Open Quantum Materials Database"}, "values": {"plasma_frequency_eV": 2.23, "rms_fermi_velocity_1e5_m_per_s": 2.18, "resistivity_times_mean_free_path_1e-16_ohm_m2": 23.2, "lowest_plasma_frequency_eV": 1.5, "highest_plasma_frequency_eV": 3.16, "resistivity_times_mean_free_path_along_best_axis_1e-16_ohm_m2": 12.3, "resistivity_times_mean_free_path_along_worst_axis_1e-16_ohm_m2": 42.9}, "ground_state": {"method": "r²SCAN", "program": "dft", "energy_above_hull_meV_per_atom": 52, "magnetic_order": "antiferromagnetic"}, "notes_on_the_results": {"notes": ["The plasma frequency is 3.16 eV along b, 1.62 along a and 1.50 along c, with a root mean square of 2.23. On their own k-mesh, these sums have 0.80 states per eV and atom at the Fermi level.", "The resistivity times λ is 12.3 × 10⁻¹⁶ Ω m² along b, 40.5 along a and 42.9 along c, with a harmonic mean of 23.2."]}, "run_times": {"this_property": ["r²SCAN single point with band energies, 8 runs (16 atoms, 320 k-points, spin-polarised): from 70 s (bands at 56 k-points) to 2.9 min (bands at 320 k-points) on 16 vCPUs (AMD EPYC), summing to 17 min.", "BoltzTraP2, band interpolation and Boltzmann transport, 4 runs (16 atoms, 30 bands): from 6 s (56 irreducible k-points) to 13 s (792 irreducible k-points) on 4 vCPUs (AMD EPYC), summing to 32 s.", "Together these used 4.5 vCPU-hours."]}}